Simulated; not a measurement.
{"formula": "Cd3Te2Se", "space_group": "Cc", "property": "surface energy and band edges", "of": {"face": "(1 0 1)", "terminations": ["Cd, with CdTe2Se at 0.10 Å beneath it as cut", "Cd, with CdTe2Se at 0.10 Å beneath it as cut"]}, "method": {"name": "r²SCAN+rVV10 on a slab, with HSE06 for the band edges that are marked so", "program": "dft", "known_error": "In our tests on ten faces, ionisation energies were on average 0.4 eV off in HSE06 and 0.8 in r²SCAN, and up to 1.1 and 1.7 too low (MgO), and seven faces' affinities 0.3 and 0.4 eV off on average, and up to 0.9 and 1.2; the surface energy is untested."}, "notes": ["The cut breaks 4.6 Cd–Te (2.81 to 2.83 Å) and 2.3 Cd–Se (2.65 to 2.66 Å) bonds per nm², for the two new faces together.", "The slab's two sides end in the same planes, but their atoms may lie differently, so its energy and stress are their means, and any pair of numbers has one for each.", "The slab is bare and stoichiometric. A learned potential (PET-OMat) chose its cut and starting positions, from which r²SCAN+rVV10 relaxed it, with its middle held. A reconstruction may have been missed.", "The remaining notes are on the crystal's structure and ground state.", "Without spin–orbit coupling, a narrow gap in r²SCAN+rVV10 of a compound of Sb, Te, Hg or Tl can be too wide as well as too narrow.", "With spin–orbit coupling a gap in r²SCAN+rVV10 is usually too narrow, so it needn't be nearer the real one than the gap without."], "structure": {"cell": {"a": 7.808, "b": 13.531, "c": 7.801, "beta": 109.37}, "sites": [["Cd", "4a", 0, 0.0756, 0], ["Cd", "4a", 0.0038, 0.2404, 0.5182], ["Cd", "4a", 0.0236, 0.4164, 0.0196], ["Te", "4a", 0.3831, 0.0846, 0.1373], ["Te", "4a", 0.3844, 0.2533, 0.6368], ["Se", "4a", 0.3839, 0.42, 0.138]], "relaxed_in": "r²SCAN+rVV10", "starting_structure": "a calculated one from the Alexandria database", "slab": {"atoms": 96, "thickness_A": 18.0, "surface_cell": {"a": 12.74, "b": 13.53, "gamma": 90.0}}}, "values": {"mean_surface_energy_J_per_m2": 0.4, "ionisation_energy_eV": [5.63, 5.62], "electron_affinity_eV": [4.58, 4.57], "ionisation_energy_hse06_eV": [5.86, 5.85], "electron_affinity_hse06_eV": [4.39, 4.38], "mean_tensile_surface_stress_averaged_over_directions_N_per_m": 0.3, "outer_atoms_move_out_from_slab_middle_A": [{"Cd": -0.66}, {"Cd": -0.6}]}, "ground_state": {"method": "r²SCAN+rVV10", "program": "dft", "energy_above_hull_meV_per_atom": 7, "magnetic_order": "none"}, "notes_on_the_results": {"notes": ["The values leave out spin–orbit coupling, which takes the crystal's gap from 1.05 to 0.84 eV, and can move both band edges."]}, "run_times": {"this_property": ["The learned potential PET-OMat, first guess at the structure, which DFT may not use (12 atoms): 7 s on 4 vCPUs (Intel Xeon).", "The learned potential PET-OMat, screening and relaxations of candidate slabs, 3 runs (at most 128 atoms): from 69 s (1 face) to 6.7 min (15 faces) on 16 vCPUs, summing to 9.7 min.", "r²SCAN+rVV10 single point, 6 runs: from 31 s (24 atoms, 4 k-points, cell with vacuum) to 4.0 min (24 atoms, 24 k-points) on 4 vCPUs, summing to 9.8 min.", "r²SCAN+rVV10 single point, 12 runs: from 23 s (60 atoms, 1 k-point, cell with vacuum) to 3.8 min (72 atoms, 6 k-points, cell with vacuum) on 16 vCPUs, summing to 18 min.", "r²SCAN+rVV10 single point, 2 runs: 9 s (24 atoms, 252 k-points) and 13 s (72 atoms, 28 k-points, cell with vacuum) on one H100 GPU.", "r²SCAN+rVV10 single point, 3 runs: from 22 s (12 atoms, 36 k-points) to 60 s (24 atoms, 9 k-points, cell with vacuum) on 4 vCPUs, summing to 1.8 min.", "r²SCAN+rVV10 single point (24 atoms, 9 k-points, cell with vacuum): 15 s on 16 vCPUs (AMD EPYC).", "r²SCAN+rVV10 relaxation in a fixed cell (24 atoms, 9 k-points, cell with vacuum, 4 steps): 5 s on one H100 GPU.", "r²SCAN+rVV10 relaxation in a fixed cell (24 atoms, 9 k-points, cell with vacuum, 5 steps): 2.8 min on 4 vCPUs (Intel Xeon Platinum 8488C).", "r²SCAN+rVV10 relaxation in a fixed cell (36 atoms, 9 k-points, cell with vacuum, 5 steps): 5 s on one H100 GPU.", "r²SCAN+rVV10 relaxation in a fixed cell, 6 runs (cell with vacuum): from 59 s (24 atoms, 9 k-points, 6 steps) to 4.0 min (96 atoms, 4 k-points, 5 steps) on 16 vCPUs (Intel Xeon), summing to 13 min.", "r²SCAN+rVV10 single point with band energies, 3 runs (cell with vacuum): from 86 s (36 atoms, 9 k-points, bands at 20 k-points) to 11 min (96 atoms, 4 k-points, bands at 12 k-points) on 16 vCPUs (Intel Xeon), summing to 15 min.", "r²SCAN+rVV10 single point with band energies, 2 runs (12 atoms, bands at 1 k-point): 28 s (3×3×3 k-mesh) and 36 s (36 k-points) on 4 vCPUs (Intel Xeon).", "HSE06 single point (12 atoms, 36 k-points): 39 s on 16 vCPUs (AMD EPYC).", "HSE06 single point, 4 runs (cell with vacuum): from 80 s (24 atoms, 4 k-points) to 2.5 min (24 atoms, 9 k-points) on 16 vCPUs (Intel Xeon), summing to 6.7 min.", "Together these used 18 vCPU-hours and 32 s of an H100.", "These runs were for 5 cuts of its faces together."]}}